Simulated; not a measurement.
{"formula": "Sr4V2O4(Se2O5)(SeO3)4", "space_group": "Fdd2", "property": "relaxed structure and ground state", "method": {"name": "PBE+D3", "program": "dft", "in_general": "The crystal is relaxed with density functional theory in a plane-wave PAW code, using PBE+D3, with spin. That is PBE, a GGA functional, with the D3(BJ) correction for dispersion forces. DFT starts from a learned potential's guess (PET-MAD or PET-OMat) where that lies near the starting structure, and from the starting structure too where the guess goes far. A few collinear magnetic orders are tried wherever a moment survives, and the relaxation keeps the starting symmetry unless such an order lowers it. All this is at 0 K, for perfectly ordered crystals, without zero-point energy, spin–orbit coupling or a Hubbard U."}, "values": {"volume_Å3_per_atom": 15.01, "density_g_per_cm3": 4.23, "formation_energy_eV_per_atom": -1.826, "band_gap_eV": 2.65, "least_direct_gap_eV": 2.65, "magnetic_order": "none"}, "structure": {"cell": {"a": 12.187, "b": 25.287, "c": 12.859}, "sites": [["Sr", "16b", 0.1072, 0.2142, 0], ["Sr", "16b", 0.1215, 0.3786, 0.9781], ["V", "16b", 0.1067, 0.1311, 0.2561], ["Se", "16b", 0.0999, 0.0608, 0.96], ["Se", "16b", 0.107, 0.4512, 0.7242], ["Se", "16b", 0.1235, 0.025, 0.5049], ["O", "8a", 0, 0, 0.4369], ["O", "16b", 0.0172, 0.4253, 0.534], ["O", "16b", 0.0318, 0.4065, 0.7995], ["O", "16b", 0.0414, 0.2158, 0.5583], ["O", "16b", 0.049, 0.0518, 0.8365], ["O", "16b", 0.056, 0.1668, 0.161], ["O", "16b", 0.0677, 0.0525, 0.613], ["O", "16b", 0.0683, 0.1553, 0.3999], ["O", "16b", 0.0736, 0.2182, 0.8023], ["O", "16b", 0.0795, 0.3294, 0.4574], ["O", "16b", 0.0863, 0.3706, 0.1914]], "relaxed_in": "PBE+D3", "starting_structure": "a measured one from the Crystallography Open Database", "before_relaxation": {"space_group": "Fdd2", "cell": {"a": 12.158, "b": 25.161, "c": 12.859}, "sites": [["Sr", "16b", 0.1094, 0.2143, 0], ["Sr", "16b", 0.1212, 0.3794, 0.9769], ["V", "16b", 0.1055, 0.1305, 0.2555], ["Se", "16b", 0.098, 0.061, 0.9578], ["Se", "16b", 0.1099, 0.4502, 0.7235], ["Se", "16b", 0.1206, 0.0255, 0.5062], ["O", "8a", 0, 0, 0.4412], ["O", "16b", 0.0166, 0.4251, 0.53], ["O", "16b", 0.0352, 0.4066, 0.7971], ["O", "16b", 0.0388, 0.2139, 0.5562], ["O", "16b", 0.0476, 0.0522, 0.8357], ["O", "16b", 0.0553, 0.1654, 0.1604], ["O", "16b", 0.0653, 0.0527, 0.6126], ["O", "16b", 0.0691, 0.1548, 0.3994], ["O", "16b", 0.0763, 0.2198, 0.8026], ["O", "16b", 0.0809, 0.3288, 0.4579], ["O", "16b", 0.0894, 0.3703, 0.1901]]}}, "measured": ["Measured at an unlisted temperature: a = 12.158 Å, b = 25.161 Å and c = 12.859 Å (Yeon et al., Inorganic Chemistry, 2011; COD 4327890). The relaxed volume is 0.7% larger. In the measured cell, the relaxed fractional coordinates put every atom within 0.07 Å of its measured place."], "notes_on_the_results": {"notes": ["Relaxed Sr₄V₂O₄(Se₂O₅)(SeO₃)₄: space group Fdd2, 66 atoms in the primitive cell, 15.01 Å³ per atom, 4.23 g/cm³", "Neighbours: Sr1 has 9 O at 2.47 to 3.14 Å. Sr2 has 11 O (7 at 2.54 to 2.78 and 4 at 3.27 to 3.45 Å) [1 more O at 4.03 Å]. V has 5 O (2 at 1.64 to 1.65 and 3 at 1.94 to 2.01 Å, the nearest two 109° apart). Se1, Se2 and Se3 have 3 O at 1.69 to 1.85 Å [SeO₃ trigonal pyramid]. O1 has 2 Se at 1.85 Å (124° apart). O2 has 1 Se at 1.75 Å and 1 V at 1.94 Å (Se–O–V 132°). O3 and O8 have 1 Se at 1.75 to 1.76 Å, 1 V at 2.00 to 2.01 Å (Se–O–V 126°) and 1 Sr at 2.64 to 2.66 Å. O4 has 1 Se at 1.69 Å and 1 Sr at 2.64 Å. O5 and O11 have 1 Se at 1.72 Å and 3 Sr at 2.58 to 2.78 Å. O6 and O10 have 1 V at 1.64 to 1.65 Å and 1 Sr at 2.47 to 2.59 Å. O7 has 1 Se at 1.70 Å and 4 Sr (1 at 2.54 and 3 at 2.99 to 3.37 Å). O9 has 1 Se at 1.69 Å and 2 Sr at 2.55 and 2.58 Å. The shortest Sr–Se distance is 3.46 Å, Sr–V 3.89 Å and Sr–Sr 3.92 Å.", "DFT ends in this structure both from the starting structure and from a learned potential's guess.", "Formation energy: −1.826 eV per atom, from fcc Sr (space group Fm-3m), bcc V (space group Im-3m), trigonal Se (space group P3_121) and O₂ molecules.", "Magnetism: no moments survive from a start with parallel spins.", "Band gap (PBE+D3): 2.65 eV, direct, at Γ. The conduction bands are as low at the zone-boundary point k = (0.5, 0.5, 0.5), to within 0.01 eV. Here k is in the reciprocal axes of the conventional cell."]}, "run_times": {"this_calculation": ["The learned potential PET-OMat, first guess at the structure, which DFT may not use (66 atoms): 19 s on 4 vCPUs (AMD EPYC).", "PBE+D3 single point, 3 runs (66 atoms): from 34 s (9 k-points, spin-polarised) to 40 s (45 k-points) on 16 vCPUs (AMD EPYC), summing to 1.9 min.", "PBE+D3 relaxation, 2 runs (66 atoms, 9 k-points, 9 steps): 26 to 28 s each on 16 vCPUs (AMD EPYC).", "PBE+D3 single point with band energies, 2 runs (66 atoms, 9 k-points): 31 s (bands at 19 k-points) and 86 s (bands at 42 k-points) on 16 vCPUs.", "s-dftd3, D3 dispersion energies at several volumes (66 atoms): 2 s on 4 vCPUs (AMD EPYC).", "Together these used 77 vCPU-minutes."]}}